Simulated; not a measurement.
{"title": "First ligand exchange, on α-cristobalite SiO₂(101) with 4.9 single silanols per nm²: ZnMe₂ binds at O–H and loses Me as CH₄", "sort": "first ligand exchange", "process": "Steps of this sort occur in a precursor's half-cycle of atomic layer deposition. These molecules and this surface are one of many combinations that were calculated for comparison, and need not be a working process.", "equation": "O–H* + ZnMe₂ → O–ZnMe* + CH₄", "notation": "A star marks what is bound to the surface. Me is methyl.", "surface": "α-cristobalite SiO₂(101) with 4.9 single silanols per nm²", "molecules": ["ZnMe₂, dimethylzinc", "CH₄, methane"], "series": [{"series": "on several surfaces: ZnMe₂ binds at X–H and loses Me as CH₄", "what_changes": "the surface", "here": "α-cristobalite SiO₂(101) with 4.9 single silanols per nm²"}, {"series": "on α-cristobalite SiO₂(101) with 4.9 single silanols per nm²: MMe₂ binds at O–H and loses Me as CH₄", "what_changes": "the central atom M", "here": "Zn"}, {"series": "on α-cristobalite SiO₂(101) with 4.9 single silanols per nm²: ZnL₂ binds at O–H and loses L as HL", "what_changes": "the ligand L", "here": "Me"}], "method": {"slab": "The slab was cut from the bulk crystal, with two sheets of tetrahedra. Its lowest layers are held at the bulk's places, and their cut bonds are capped with H. Its top was annealed with the learned potential PET-MAD-S 1.6, and r²SCAN+rVV10 then chose among several forms. The cell has r²SCAN+rVV10's own lattice constants. For this record DFT relaxed all but the 40 held atoms of the slab's 112 (Si₃₂H₁₆O₆₄), in a periodic cell of 12.86 by 12.86 Å at 99° (1.63 nm²) that is 25 Å high. Any DFT that went into making the slab beforehand, as for its lattice constants, was done in our DFT code, another plane-wave PAW code.", "dft": "Plane-wave PAW DFT in VASP 6.6.1, with a cutoff of 500 eV, the Γ point alone, Gaussian smearing of 0.01 eV and a dipole correction. Each gas is one molecule in a box, at the same cutoff. The PAW datasets are VASP's C_GW_new, H_GW, O_GW_new, Si and Zn_GW, whose projectors are applied in real space on slabs. Structures were converged on r²SCAN+rVV10's own forces, to 0.03 eV/Å unless a doubt says otherwise, by our optimiser, in which a learned potential only chooses the next point. Each energy is then a single point from a fresh start, with its total moment held at a whole number. Where a closed shell on a slab had orbitals that polarise easily, or a narrow gap, a start with opposed moments was tried too, and a triplet if that won, if the gap was narrow or, in r²SCAN+rVV10, if one atom had filled and empty levels close together. A molecule with a small gap was tried at other total moments. Other methods began from r²SCAN+rVV10's moments, and on a slab kept an open shell's total. The lowest state is given, and that search can miss a lower one. The values in HSE06-D3(BJ), rev-vdW-DF2 and RPBE are such single points on r²SCAN+rVV10's structures, and not those methods' own minima or saddles. RPBE has no dispersion term, so can put a state that dispersion binds, as it does a large adsorbed molecule, far too high. Short launches in RPBE start each run, seed its spins, and print the charges of r²SCAN+rVV10's orbitals, which they then hold still. Their energies and forces, of which VASP can warn, aren't used.", "search": "Paths were searched with the potential PET-MAD (PET-MAD-S 1.6, learned from r²SCAN without spin), with D3(BJ) added. From 16 choices of reacting atoms it relaxed 224 poses with the bonds half made, tried to climb from 32 of them to saddles, and drove the bonds from 20 other starts, and found 50 paths, repeats included. The choices were of these sorts: at an OH bonded to one Si, with that group's own hydrogen; at an OH bonded to one Si, with the proton of a neighbour, an OH bonded to one Si; at an OH bonded to one Si, with that group's own hydrogen, from a start that also touches an OH bonded to one Si. A second learned potential made 157 further searches for saddles and relaxed 200 poses of the adsorbed gas. The path that is given began as the second potential's proposal. 9 of the lowest paths were then tried in DFT. The record gives one that runs downhill from the gas if there is one, and otherwise the lowest, preferring those without side reactions. Each saddle has a negative curvature in DFT, and was followed down on both sides. A lower path, or another reaction altogether, may exist. Any barrier between the gas and the path's start wasn't searched for in DFT.", "clusters": "A value “on a cluster” is the slab's in HSE06-D3(BJ), plus the named method's less HSE06-D3(BJ)'s on C2H14O2Si2Zn, which is cut from each structure around the reacting atoms, with H on its 6 cut bonds. A gas is its own cluster. Those runs are PySCF's, all-electron and scalar-relativistic (X2C), with density fitting and no counterpoise correction. The functionals are in x2c-TZVPPall with added diffuse functions, and the VV10 and rVV10 terms are evaluated on densities that were converged without them. CCSD(T) is on restricted Hartree–Fock orbitals in x2c-TZVPPall, with a frozen core, and without the empty natural orbitals that MP2 and HSE06 hardly fill. MP2 adds those orbitals and the step to x2c-QZVPPall with diffuse functions, without extrapolating. Whatever the cluster leaves out, such as most of a molecule's binding by dispersion, stays the hybrid's. As a test of the cut, the change from r²SCAN+rVV10 to HSE06-D3(BJ) in the barrier differs by 0.01 eV between cluster and slab, or 1% of that value. In six other cases, ωB97M-V's values on a cluster lay a mean 0.07 eV (6%) from its values on the whole slab in our DFT code, mostly binding more, and 0.19 eV (25%) for one adsorption.", "zero_point_terms": "They are harmonic, from the vibrations of 15 atoms at and around the reacting bonds, with all the others held. Each is for r²SCAN+rVV10's own states, and needn't suit a method whose value is between others. DFT's are from central differences of 0.03 Å, which soften the turning of an X–H, so that a free H₂'s or HF's reads up to about 200i cm⁻¹. "}, "known_errors": ["This sort of step missed our check against measurements. Against 4 measured apparent activation energies, of silanes with silica's OH and of water with Al–CH₃, with zero-point terms added, r²SCAN+rVV10 was off by 0.27 eV on average (31% of their mean size), and too low in 2. On the same structures the error was 0.26 eV (30%) in HSE06-D3(BJ), 0.28 eV (33%) in rev-vdW-DF2, 0.48 eV (56%) in RPBE. Of 5 differences over 0.3 eV between those cases, r²SCAN+rVV10 had the right sign in 3, and was off by 0.45 eV (55%) on average. One reference was measured in supercritical CO₂, and one is our slope through two measured rates. No barrier of a metal precursor, or on a nitride, was checked. As a rough test of energies, one molecule's ligand exchanges in r²SCAN+rVV10 released this share of a whole cycle's measured heat, which includes the film's condensation: 72% for Al₂O₃. These checks, and any counts of repeated searches, are from calculations in our DFT code, another code. On our DFT code's structures for 81 cases, VASP's barriers and energies differed from that code's by a mean 0.016 eV in r²SCAN+rVV10 (1.4% of their mean size), by 0.009 eV or less in HSE06-D3(BJ) and RPBE (under 1%), and by 0.031 eV in rev-vdW-DF2 (3%). In the 38 quickest of 64 cases that were repeated whole, r²SCAN+rVV10's values differed by a median 0.013 eV (1%). But three of those searches ended with another path or site, and had values up to fourfold, or 1.5 eV, apart.", "In 97 random steps of this kind, searched with one potential, a second search with twice the tries found a path more than 0.1 eV lower, or one with no barrier, in 16, where barriers averaged 0.9 eV. Three slower ones hadn't ended, and neither search can find a mechanism that wasn't among its routes.", "In our DFT code, a finer k-mesh moved barriers and reaction energies by under 0.01 eV on average (under 1%), and by 0.17 eV at most.", "Energies are electronic ones, extrapolated to no smearing, with no zero-point, thermal or entropy terms and no spin–orbit coupling. They hold for this slab and coverage, and the slab's size wasn't varied for this case."], "reacting_bonds": {"site_and_mechanism": "at an OH bonded to one Si, with that group's own hydrogen, from a start that also touches an OH bonded to one Si", "bonds_to_form": ["H102–C114", "Zn113–O98"], "bonds_to_break": ["O98–H102", "Zn113–C114"], "pairs_that_the_search_drew_together": ["Zn113–O105"]}, "outcome": "One saddle was found on the path.", "values": [{"quantity": "barrier", "definition": "The energy of the saddle less that of the path's start.", "eV": {"r²SCAN+rVV10": 0.57, "CCSD(T) on a cluster": 0.66, "HSE06-D3(BJ)": 0.65, "rev-vdW-DF2": 0.6, "RPBE": 0.75, "ωB97M-V on a cluster": 0.74}, "agreement": "The slab's 3 methods with dispersion span 0.08 eV, or 14% of r²SCAN+rVV10's value.", "zero_point_term_to_add_eV": {"r²SCAN+rVV10": -0.1}}, {"quantity": "saddle's energy from the gas", "definition": "The energy of the saddle less that of the reactants apart. It's negative where the saddle lies below the gas's level.", "eV": {"r²SCAN+rVV10": -0.01, "CCSD(T) on a cluster": 0.05, "HSE06-D3(BJ)": 0.11, "rev-vdW-DF2": 0.21, "RPBE": 0.96, "ωB97M-V on a cluster": 0.18}, "agreement": "The slab's 3 methods with dispersion lie on both sides of zero, and span 0.22 eV.", "zero_point_term_to_add_eV": {"r²SCAN+rVV10": -0.06}}, {"quantity": "reverse barrier", "definition": "The energy of the saddle less that of the path's end.", "eV": {"r²SCAN+rVV10": 1.51, "CCSD(T) on a cluster": 1.63, "HSE06-D3(BJ)": 1.53, "rev-vdW-DF2": 1.49, "RPBE": 1.63, "ωB97M-V on a cluster": 1.66}, "agreement": "The slab's 3 methods with dispersion span 0.04 eV, or 3% of r²SCAN+rVV10's value.", "zero_point_term_to_add_eV": {"r²SCAN+rVV10": -0.1}}, {"quantity": "largest rise", "definition": "Each method's own largest rise from one state to a later one, between the reactants and the products, among the states that it calculated. In r²SCAN+rVV10 it's from the path's start to the saddle.", "eV": {"r²SCAN+rVV10": 0.57, "CCSD(T) on a cluster": 0.66, "HSE06-D3(BJ)": 0.65, "rev-vdW-DF2": 0.6, "RPBE": 0.96, "ωB97M-V on a cluster": 0.74}, "agreement": "The slab's 3 methods with dispersion span 0.08 eV, or 14% of r²SCAN+rVV10's value.", "zero_point_term_to_add_eV": {"r²SCAN+rVV10": -0.1}}, {"quantity": "adsorption energy", "definition": "The energy of the path's start less that of the reactants apart. It's negative where the gas binds, before it reacts. Only places near the reacting sites were searched.", "eV": {"r²SCAN+rVV10": -0.58, "CCSD(T) on a cluster": -0.61, "HSE06-D3(BJ)": -0.54, "rev-vdW-DF2": -0.39, "RPBE": 0.2, "ωB97M-V on a cluster": -0.56}, "agreement": "The slab's 3 methods with dispersion agree on the sign, and span 0.19 eV, or 33% of r²SCAN+rVV10's value. RPBE, without dispersion, has the opposite sign to r²SCAN+rVV10.", "zero_point_term_to_add_eV": {"r²SCAN+rVV10": 0.04}}, {"quantity": "reaction energy", "definition": "The energy of the products apart less that of the reactants apart. It's negative where the step releases energy. The surface after was relaxed from this path's end, and may not be in its lowest form.", "eV": {"r²SCAN+rVV10": -1.36, "CCSD(T) on a cluster": -1.4, "HSE06-D3(BJ)": -1.28, "rev-vdW-DF2": -1.17, "RPBE": -0.79, "ωB97M-V on a cluster": -1.33}, "agreement": "The slab's 3 methods with dispersion agree on the sign, and span 0.19 eV, or 14% of r²SCAN+rVV10's value. RPBE, without dispersion, has the same sign as r²SCAN+rVV10.", "zero_point_term_to_add_eV": {"r²SCAN+rVV10": 0.02}}, {"quantity": "reaction energy before anything leaves", "definition": "The energy of the path's end less that of the reactants apart.", "eV": {"r²SCAN+rVV10": -1.52, "CCSD(T) on a cluster": -1.58, "HSE06-D3(BJ)": -1.43, "rev-vdW-DF2": -1.28, "RPBE": -0.68, "ωB97M-V on a cluster": -1.47}, "agreement": "The slab's 3 methods with dispersion agree on the sign, and span 0.24 eV, or 16% of r²SCAN+rVV10's value. RPBE, without dispersion, has the same sign as r²SCAN+rVV10.", "zero_point_term_to_add_eV": {"r²SCAN+rVV10": 0.04}}, {"quantity": "desorption energy of what leaves", "definition": "The energy of the products apart less that of the path's end. It includes the surface's relaxation afterwards, and no barrier to it was searched for.", "eV": {"r²SCAN+rVV10": 0.16, "CCSD(T) on a cluster": 0.18, "HSE06-D3(BJ)": 0.15, "rev-vdW-DF2": 0.11, "RPBE": -0.11, "ωB97M-V on a cluster": 0.15}, "agreement": "The slab's 3 methods with dispersion agree on the sign, and span 0.05 eV, or 31% of r²SCAN+rVV10's value. RPBE, without dispersion, has the opposite sign to r²SCAN+rVV10.", "zero_point_term_to_add_eV": {"r²SCAN+rVV10": -0.02}}], "rate_constants": {"about": "log₁₀ of rates in s⁻¹ over one saddle at one site, by harmonic transition-state theory. Each takes its method's energies, and r²SCAN+rVV10's quantum vibrations of the atoms that the zero-point terms cover, with those under 50 cm⁻¹ raised to that. The spread is that of the methods with dispersion. It isn't the whole error, since tunnelling, other paths, anharmonic motion and the other atoms' entropy are left out. None is given where a barrier is too low for the theory, or from a molecule that the method binds by under 3kT. They haven't been checked against measurements, and aren't rates of growth or etching.", "tables": [{"of": "From the gas over the saddle. It's for a free site and an ideal gas at 1 Torr, and holds while adsorbed molecules mostly desorb again. None is given where they would mostly fill the site.", "rates": [{"celsius": 100, "log10_per_second": {"r²SCAN+rVV10": 1.7, "CCSD(T) on a cluster": 0.9, "HSE06-D3(BJ)": 0.1, "rev-vdW-DF2": -1.3, "RPBE": -11.4, "ωB97M-V on a cluster": -0.9}, "spread_in_decades": 3.0}, {"celsius": 200, "log10_per_second": {"r²SCAN+rVV10": 1.6, "CCSD(T) on a cluster": 0.9, "HSE06-D3(BJ)": 0.3, "rev-vdW-DF2": -0.8, "RPBE": -8.8, "ωB97M-V on a cluster": -0.5}, "spread_in_decades": 2.4}, {"celsius": 300, "log10_per_second": {"r²SCAN+rVV10": 1.5, "CCSD(T) on a cluster": 1.0, "HSE06-D3(BJ)": 0.5, "rev-vdW-DF2": -0.5, "RPBE": -7.0, "ωB97M-V on a cluster": -0.2}, "spread_in_decades": 2.0}, {"celsius": 400, "log10_per_second": {"r²SCAN+rVV10": 1.5, "CCSD(T) on a cluster": 1.0, "HSE06-D3(BJ)": 0.6, "rev-vdW-DF2": -0.2, "RPBE": -5.8, "ωB97M-V on a cluster": 0.0}, "spread_in_decades": 1.7}]}, {"of": "From the path's start over the saddle. The molecule can desorb instead, so this doesn't rank gases by how readily they react.", "rates": [{"celsius": 100, "log10_per_second": {"r²SCAN+rVV10": 6.0, "CCSD(T) on a cluster": 4.7, "HSE06-D3(BJ)": 4.9, "rev-vdW-DF2": 5.5, "RPBE": null, "ωB97M-V on a cluster": 3.6}, "spread_in_decades": 2.4}, {"celsius": 200, "log10_per_second": {"r²SCAN+rVV10": 7.3, "CCSD(T) on a cluster": 6.3, "HSE06-D3(BJ)": 6.5, "rev-vdW-DF2": 7.0, "RPBE": null, "ωB97M-V on a cluster": 5.5}, "spread_in_decades": 1.8}, {"celsius": 300, "log10_per_second": {"r²SCAN+rVV10": 8.2, "CCSD(T) on a cluster": 7.4, "HSE06-D3(BJ)": 7.5, "rev-vdW-DF2": 7.9, "RPBE": null, "ωB97M-V on a cluster": 6.6}, "spread_in_decades": 1.6}, {"celsius": 400, "log10_per_second": {"r²SCAN+rVV10": 8.8, "CCSD(T) on a cluster": 8.1, "HSE06-D3(BJ)": 8.2, "rev-vdW-DF2": 8.5, "RPBE": null, "ωB97M-V on a cluster": 7.5}, "spread_in_decades": 1.3}]}, {"of": "Backwards from the path's end over the saddle. The molecule can desorb instead, so this doesn't rank gases by how readily they react.", "rates": [{"celsius": 100, "log10_per_second": {"r²SCAN+rVV10": -8.9, "CCSD(T) on a cluster": -10.6, "HSE06-D3(BJ)": -9.2, "rev-vdW-DF2": -8.7, "RPBE": null, "ωB97M-V on a cluster": -10.9}, "spread_in_decades": 2.2}, {"celsius": 200, "log10_per_second": {"r²SCAN+rVV10": -5.0, "CCSD(T) on a cluster": -6.3, "HSE06-D3(BJ)": -5.2, "rev-vdW-DF2": null, "RPBE": null, "ωB97M-V on a cluster": -6.5}}, {"celsius": 300, "log10_per_second": {"r²SCAN+rVV10": null, "CCSD(T) on a cluster": -3.5, "HSE06-D3(BJ)": null, "rev-vdW-DF2": null, "RPBE": null, "ωB97M-V on a cluster": null}}]}]}, "notes": ["A separate search over sites and conformers found no product of this equation alone that lies more than 0.05 eV below this path's.", "HSE06-D3(BJ)'s exact exchange is on VASP's coarser grid (PRECFOCK = Fast). "], "states": {"about": "All of these are r²SCAN+rVV10's, unless a key names another method. An atom's number is its place in the cell, and a bonded neighbour is any atom within about 1.3 times the sum of the covalent radii, which at a saddle can be a mere contact. Energies count from the surface before the step, with any arriving gas far away. An imaginary wavenumber is from DFT's curvature along a direction that the optimiser's model gave, so its size is roughly a lower limit. Stiff vibrations are the harmonic ones above 1300 cm⁻¹, of the atoms around the reacting bonds alone. A slab's gap and edges are those of the whole thin slab at its k-points, surface states and underside included, so they aren't the material's own. Where a molecule has no bound empty level, its LUMO is a state of its box. The dipole is the whole cell's, and is positive where its positive end is on top. Bader's charges are from VASP's smooth valence density, in basins that critic2 found, and in tests lay up to 0.23 e from those of our DFT code (about 6% of Si's, and 10% of H's). ", "in_order": [{"state": "the surface before the step", "is": "a minimum", "lengths_Å": {"O98–H102": 0.97}, "stiff_vibrations_per_cm": [3705, 3773], "bonded_neighbours_Å": {"O98": "H102 0.97, Si74 1.63", "H102": "O98 0.97", "O105": "H109 0.96, Si81 1.63"}, "bader_charges_e": {"O98": -1.49, "H102": 0.69, "O105": -1.47}, "gap_eV": {"r²SCAN+rVV10": 6.71, "HSE06-D3(BJ)": 7.75}, "band_edges_from_the_vacuum_eV": {"r²SCAN+rVV10": {"highest_filled": -8.31, "lowest_empty": -1.59}, "HSE06-D3(BJ)": {"highest_filled": -9.19, "lowest_empty": -1.44}}, "dipole_e_Å": -0.1}, {"state": "the arriving gas", "is": "a molecule of ZnC₂H₆", "lengths_Å": {"Zn113–C114": 1.92}, "bonded_neighbours_Å": {"Zn113": "C118 1.92, C114 1.92", "C114": "H115 1.09, H116 1.09, H117 1.09, Zn113 1.92"}, "bader_charges_e": {"Zn113": 0.77, "C114": -0.28}, "homo_lumo_gap_eV": {"r²SCAN+rVV10": 5.9, "HSE06-D3(BJ)": 6.16}}, {"state": "the path's start", "is": "a minimum", "energy_eV": -0.58, "lengths_Å": {"H102–C114": 2.22, "Zn113–O98": 2.92, "O98–H102": 0.97, "Zn113–C114": 1.94, "Zn113–O105": 2.37}, "bonded_neighbours_Å": {"O98": "H102 0.97, Si74 1.62", "H102": "O98 0.97", "O105": "H109 0.97, Si81 1.64", "Zn113": "C118 1.94, C114 1.94", "C114": "H116 1.10, H117 1.10, H115 1.10, Zn113 1.94"}, "bader_charges_e": {"O98": -1.49, "H102": 0.67, "O105": -1.49, "Zn113": 0.86, "C114": -0.3, "sum over the atoms from the gas": 0.02}, "gap_eV": {"r²SCAN+rVV10": 4.85, "HSE06-D3(BJ)": 5.56}, "dipole_e_Å": -0.06}, {"state": "the saddle", "is": "a saddle", "energy_eV": -0.01, "lengths_Å": {"H102–C114": 1.42, "Zn113–O98": 2.22, "O98–H102": 1.23, "Zn113–C114": 2.11, "Zn113–O105": 2.22}, "angles_deg": {"O98–H102–C114": 171, "Zn113–C114–H102": 58, "H102–O98–Zn113": 55, "C114–Zn113–O98": 75}, "imaginary_wavenumber_per_cm": 1112, "bonded_neighbours_Å": {"O98": "H102 1.23, Si74 1.60, Zn113 2.22", "H102": "O98 1.23, Zn113 1.83", "O105": "H109 0.97, Si81 1.65, Zn113 2.22", "Zn113": "H102 1.83, C118 1.94, C114 2.11, O98 2.22, O105 2.22", "C114": "H116 1.09, H115 1.10, H117 1.10, Zn113 2.11"}, "bader_charges_e": {"O98": -1.49, "H102": 0.46, "O105": -1.48, "Zn113": 1.01, "C114": -0.42}, "gap_eV": {"r²SCAN+rVV10": 5.13, "HSE06-D3(BJ)": 5.9}, "dipole_e_Å": 0.08}, {"state": "the path's end", "is": "a minimum", "energy_eV": -1.52, "lengths_Å": {"H102–C114": 1.09, "Zn113–O98": 1.8, "O98–H102": 2.66, "Zn113–C114": 3.22, "Zn113–O105": 2.45}, "bonded_neighbours_Å": {"O98": "Si74 1.58, Zn113 1.80", "H102": "C114 1.09", "O105": "H109 0.97, Si81 1.64", "Zn113": "O98 1.80, C118 1.91", "C114": "H115 1.09, H116 1.09, H117 1.09, H102 1.09"}, "bader_charges_e": {"O98": -1.48, "H102": -0.01, "O105": -1.49, "Zn113": 1.05, "C114": 0.06}, "gap_eV": {"r²SCAN+rVV10": 5.79, "HSE06-D3(BJ)": 6.61}, "dipole_e_Å": 0.13}, {"state": "the surface after the step", "is": "a minimum", "lengths_Å": {"Zn113–O98": 1.8, "Zn113–O105": 2.55}, "stiff_vibrations_per_cm": [1450, 1455, 3007, 3084, 3104, 3694], "bonded_neighbours_Å": {"O98": "Si74 1.58, Zn113 1.80", "O105": "H109 0.97, Si81 1.63", "Zn113": "O98 1.80, C118 1.91"}, "bader_charges_e": {"O98": -1.48, "O105": -1.49, "Zn113": 1.04}, "gap_eV": {"r²SCAN+rVV10": 5.79, "HSE06-D3(BJ)": 6.55}, "band_edges_from_the_vacuum_eV": {"r²SCAN+rVV10": {"highest_filled": -7.23, "lowest_empty": -1.44}, "HSE06-D3(BJ)": {"highest_filled": -7.85, "lowest_empty": -1.3}}, "dipole_e_Å": 0.1}, {"state": "the leaving gas", "is": "a molecule of CH₄", "lengths_Å": {"H102–C114": 1.09}, "bonded_neighbours_Å": {"H102": "C114 1.09", "C114": "H116 1.09, H102 1.09, H117 1.09, H115 1.09"}, "bader_charges_e": {"H102": 0.01, "C114": 0.02}, "homo_lumo_gap_eV": {"r²SCAN+rVV10": 9.68, "HSE06-D3(BJ)": 10.16}}]}, "structures": {"about": "Positions in Å of the reacting groups and the atoms that hold them, with the vacuum along +z. The slab is periodic in its plane, so two bonded atoms may be printed a cell apart. The minima and saddles are r²SCAN+rVV10's.", "the path's start": "Si74 1.15 10.61 12.37; Si81 5.06 12.24 12.74; O98 1.26 11.31 13.83; H102 1.45 10.75 14.60; O105 4.88 11.47 14.18; H109 4.91 10.50 14.15; Zn113 3.27 12.07 15.81; C114 2.81 10.24 16.28; H115 2.86 9.53 15.44; H116 1.84 10.13 16.77; H117 3.56 9.88 17.00; C118 3.63 13.98 15.80; H119 4.57 14.10 16.33; H120 3.79 14.40 14.80; H121 2.90 14.60 16.33", "the saddle": "Si74 1.18 10.65 12.43; Si81 5.03 12.25 12.70; O98 1.40 11.27 13.89; H102 1.88 10.60 14.81; O105 4.76 11.44 14.12; H109 4.90 10.48 14.08; Zn113 2.96 11.98 15.31; C114 2.53 10.01 15.92; H115 2.56 9.06 15.37; H116 1.76 9.93 16.70; H117 3.50 10.04 16.43; C118 3.34 13.80 15.88; H119 4.21 13.73 16.53; H120 3.61 14.46 15.06; H121 2.55 14.28 16.48", "the path's end": "Si74 1.19 10.63 12.44; Si81 5.02 12.25 12.72; O98 1.38 11.22 13.90; H102 2.69 9.54 15.50; O105 4.72 11.49 14.14; H109 4.86 10.53 14.16; Zn113 2.50 12.21 14.90; C114 3.25 9.48 16.44; H115 3.80 8.54 16.45; H116 2.55 9.51 17.28; H117 3.95 10.31 16.52; C118 3.16 13.50 16.14; H119 3.86 13.01 16.82; H120 3.72 14.29 15.64; H121 2.38 13.96 16.76"}, "run_times": ["search for the step's paths with the learned potential PET-MAD and D3(BJ) (121 atoms): 3,800 s on 16 vCPUs (AMD EPYC).", "first guesses at the step's saddles with the learned potential PET-MAD and D3(BJ) (121 atoms): 381 s on 16 vCPUs (AMD EPYC).", "searches for saddles and their ends with a learned potential, and not DFT, 3 runs (121 atoms): 28 to 144 s each on one shared H100.", "relaxations with a learned potential, and not DFT, 2 runs (116 to 121 atoms): 27 to 53 s each on one shared H100.", "checks of the proposed structures with the learned potential PET-MAD and D3(BJ), 2 runs (121 atoms): 53 to 204 s each on 8 vCPUs (AMD EPYC, Intel Xeon).", "search for the lowest product with the learned potential PET-MAD and D3(BJ) (121 atoms): 494 s on 16 vCPUs (AMD EPYC).", "single points of a molecule or a capped cluster in HSE06-D3(BJ), ωB97M-V, r²SCAN+rVV10, in a triple-zeta basis, in PySCF, 7 runs (5 to 21 atoms): 14 to 188 s each on 8 vCPUs (AMD EPYC, Intel Xeon).", "CCSD(T) of a molecule or a capped cluster in a triple-zeta basis, with MP2 in a quadruple-zeta one, in PySCF, 3 runs (5 to 12 atoms): 9 to 57 s each on 8 vCPUs (AMD EPYC, Intel Xeon).", "CCSD(T) of a molecule or a capped cluster in a triple-zeta basis, with MP2 in a quadruple-zeta one, in PySCF, 4 runs (16 to 21 atoms): 389 to 940 s each on 16 vCPUs (AMD EPYC, Intel Xeon)."]}